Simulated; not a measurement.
{"formula": "C18H12AuS12", "space_group": "P-1", "property": "relaxed structure and formation energy", "method": {"name": "r²SCAN+rVV10", "program": "dft", "known_error": "On molecular and organic crystals with hydrogen in our tests, none with a Hubbard U, it put 14 formation energies 0.1 eV per atom below their measured enthalpies, and made volumes 5% too small, on average. Its competing phases and elements may have used any of our builds. Put on one zero, their energies agreed within 0.13 meV per atom in nine of ten, but about one magnetic run in fifty ended in another state."}, "notes": ["The values with spin–orbit coupling rest on a further run, with no atom moved and the spins started along c. All the others leave it out.", "The hull is built from a list of measured and predicted phases of these elements, in the same method. Most of those were relaxed by a learned potential and then loosely by DFT, which in a few left the potential's cell as it was.", "In our tests the cohesive energies of 22 transition metals missed by 0.4 eV per atom on average, and a compound carries its elements' errors in proportion.", "The states at the Fermi level are averaged over about 0.1 eV.", "The formation energy leaves out zero-point energy, which matters with so much hydrogen.", "The cohesive energy is relative to free atoms, and not to free molecules.", "An organic compound can lie far above the hull and still keep, since its bonds change only over high barriers.", "The groups are judged by their atoms' distances, and leave out bonds to metals.", "A label such as C1 counts that element's sites, in the structure's order.", "Our list of phases has no other structure of this formula, so none was compared.", "Without a U, r²SCAN+rVV10 can turn an insulating salt or complex with moments into a metal."], "caution": "Some of these results are doubtful; see the notes after them.", "structure": {"cell": {"a": 6.363, "b": 7.296, "c": 12.103, "alpha": 89.47, "beta": 83.35, "gamma": 76.66}, "sites": [["Au", "1a", 0, 0, 0], ["C", "2i", 0.107, 0.8848, 0.7442], ["C", "2i", 0.107, 0.4168, 0.8142], ["C", "2i", 0.2348, 0.4558, 0.9102], ["C", "2i", 0.2812, 0.3673, 0.7185], ["C", "2i", 0.3076, 0.8861, 0.7733], ["C", "2i", 0.3707, 0.7844, 0.566], ["C", "2i", 0.4608, 0.7259, 0.4602], ["C", "2i", 0.4794, 0.4217, 0.8642], ["C", "2i", 0.4798, 0.369, 0.7456], ["H", "2i", 0.0269, 0.3002, 0.8329], ["H", "2i", 0.0199, 0.4599, 0.2027], ["H", "2i", 0.1741, 0.6009, 0.9408], ["H", "2i", 0.2135, 0.3632, 0.9799], ["H", "2i", 0.4193, 0.6913, 0.0923], ["H", "2i", 0.4572, 0.4519, 0.128], ["S", "2i", 0.0933, 0.825, 0.6069], ["S", "2i", 0.1328, 0.0593, 0.1669], ["S", "2i", 0.261, 0.3089, 0.5825], ["S", "2i", 0.3035, 0.6879, 0.3577], ["S", "2i", 0.3568, 0.9421, 0.905], ["S", "2i", 0.4746, 0.1734, 0.3316]], "relaxed_in": "r²SCAN+rVV10", "before_relaxation": {"source": "a measured one from the Crystallography Open Database", "space_group": "P-1", "cell": {"a": 6.356, "b": 7.353, "c": 12.089, "alpha": 89.74, "beta": 83.54, "gamma": 76.95}, "sites": [["Au", "1a", 0, 0, 0], ["C", "2i", 0.103, 0.879, 0.7458], ["C", "2i", 0.106, 0.414, 0.8094], ["C", "2i", 0.232, 0.452, 0.9067], ["C", "2i", 0.284, 0.362, 0.7141], ["C", "2i", 0.303, 0.882, 0.7748], ["C", "2i", 0.366, 0.785, 0.5681], ["C", "2i", 0.454, 0.733, 0.4636], ["C", "2i", 0.478, 0.419, 0.8632], ["C", "2i", 0.482, 0.364, 0.7427], ["H", "2i", 0.01, 0.31, 0.828], ["H", "2i", 0.02, 0.46, 0.207], ["H", "2i", 0.17, 0.6, 0.937], ["H", "2i", 0.21, 0.36, 0.974], ["H", "2i", 0.42, 0.69, 0.09], ["H", "2i", 0.46, 0.46, 0.126], ["S", "2i", 0.0865, 0.8185, 0.6091], ["S", "2i", 0.1376, 0.0656, 0.1615], ["S", "2i", 0.2648, 0.3014, 0.5786], ["S", "2i", 0.2981, 0.6936, 0.3582], ["S", "2i", 0.3513, 0.9399, 0.9091], ["S", "2i", 0.4779, 0.1765, 0.3279]]}}, "values": {"formation_energy_eV_per_atom": 0.106, "energy_above_hull_meV_per_atom": 200, "cohesive_energy_eV_per_atom": 4.72, "band_gap_eV": 0.0, "states_at_fermi_level_per_eV_per_atom": 0.15, "unenhanced_sommerfeld_coefficient_mJ_per_K2_per_mol_of_atoms": 0.34, "density_g_per_cm3": 2.48, "volume_Å3_per_atom": 12.63, "magnetic_order": "ferromagnetic", "kind_of_order_is_decided_in_this_method": false, "net_moment_μB_per_formula_unit": 0.35, "formation_energy_with_spin_orbit_eV_per_atom": 0.105, "band_gap_with_spin_orbit_eV": 0.0, "states_at_fermi_level_with_spin_orbit_per_eV_per_atom": 0.15, "covalent_groups_of_non_metals_per_formula_unit": {"C9H6S6": 2}, "dimensions_of_bonding": 0, "is_polar": false, "nearest_neighbours_Å": {"C–H": 1.09, "C–C": 1.34, "C–S": 1.73, "Au–S": 2.36}, "neighbours": {"Au": "4 S (2 at 2.36 and 2 at 2.37 Å) [AuS₄ square]", "C1, C5, C6 and C7": "1 C at 1.37 Å and 2 S at 1.73 to 1.75 Å", "C2, C3 and C8": "2 H at 1.09 to 1.10 Å (107 to 108° apart) and 2 C at 1.49 to 1.56 Å (C–C–C 103 to 108°)", "C4 and C9": "2 C at 1.34 to 1.49 Å (113° apart) and 1 S at 1.73 Å", "H1, H2, H3, H4, H5 and H6": "1 C at 1.09 to 1.10 Å", "S1, S3, S4 and S6": "2 C at 1.73 to 1.75 Å (95 to 96° apart)", "S2 and S5": "1 C at 1.73 Å and 1 Au at 2.36 to 2.37 Å (C–S–Au 100 to 101°)"}, "lowest_mixture_of_other_formulas": [{"formula": "CH4", "space_group": "I-43m", "share_of_atoms": 0.349, "formation_energy_eV_per_atom": -0.258, "structure_is_from": "the Materials Project"}, {"formula": "C", "share_of_atoms": 0.349}, {"formula": "S", "share_of_atoms": 0.256}, {"formula": "AuS", "space_group": "C2/m", "share_of_atoms": 0.046, "formation_energy_eV_per_atom": -0.089, "structure_is_from": "our own calculations"}], "energy_above_that_mixture_meV_per_atom": 200}, "measured": ["Measured at 9 K: a = 6.356 Å, b = 7.353 Å, c = 12.089 Å, α = 89.74°, β = 83.54° and γ = 76.95° (Inorganic Chemistry, 2009; COD 4303462). The relaxed volume is 0.7% smaller. In the measured cell, the relaxed fractional coordinates put every atom within 0.14 Å of its measured place.", "Measured: volume 12.71 Å³/atom (9 K, diffraction)."], "notes_on_the_results": {"notes": ["DFT reaches this structure both by itself and after a learned potential has taken the relaxation's first steps. No distortion of lower symmetry was looked for, except any that an order of spins or orbitals brings, so the crystal may be unstable against one.", "The strongest bonds, judged by their lengths, form separate AuC₁₈H₁₂S₁₂ groups, and the shortest contact between those is H–H at 2.50 Å. Between atoms other than H it is S–S at 3.26 Å.", "The formation energy is relative to fcc Au, graphite, H₂ molecules and orthorhombic S₈.", "The magnetic order is undecided, since no order with opposed spins was tried. DFT often gives a metal weak moments that the real one lacks, so this one's may not be real.", "Its Fermi level lies about 0.5 eV below a gap of about 1.1 eV, with 3 holes between them for every 43 atoms."]}, "run_times": {"relaxation_and_ground_state": ["The learned potential PET-MAD, first guess at the structure, which DFT may not use (43 atoms): 17 s on 4 vCPUs (Intel Xeon).", "r²SCAN+rVV10 single point, 5 runs (43 atoms): from 12 s (18 k-points, spin-polarised) to 33 s (72 k-points, spin-polarised, light settings) on 16 vCPUs (AMD EPYC), summing to 1.7 min.", "r²SCAN+rVV10 relaxation, 5 runs (43 atoms): from 23 s (30 k-points, 7 steps) to 3.0 min (80 k-points, spin-polarised, 14 steps) on 16 vCPUs (AMD EPYC), summing to 6.5 min.", "r²SCAN+rVV10 single point with band energies (43 atoms, 168 k-points, bands at 265 k-points, spin-polarised): 2.2 min on 16 vCPUs (AMD EPYC).", "r²SCAN+rVV10 single point with density of states (43 atoms, 32 k-points, 256-point k-mesh for the density of states, spin-polarised): 54 s on 16 vCPUs (AMD EPYC).", "r²SCAN+rVV10+SOC single point with density of states (43 atoms, 32 k-points, 256-point k-mesh for the density of states): 3.2 min on 16 vCPUs (AMD EPYC).", "Together these used 3.9 vCPU-hours."]}}